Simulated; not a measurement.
{"formula": "Na2SrBiH", "space_group": "P4/mmm", "property": "band gap", "method": {"name": "HSE06, without phonons or spin–orbit coupling, but for the values that name the coupling", "program": "dft", "known_error": "In our tests on 56 compounds of Tl, Pb or Bi, HSE06 without spin–orbit coupling missed the measured gap by 0.5 eV on average, and was usually too wide."}, "notes": ["The change that spin–orbit coupling makes to the gap is from HSE06 made self-consistent with it.", "The gap with the coupling is the one to compare with measurement.", "In our tests on 16 gaps under 4 eV, HSE06 with the coupling was 0.2 eV narrower than measured on average, and it can be 1 eV narrower in an ionic crystal."], "structure": {"cell": {"a": 4.847, "c": 5.194}, "sites": [["Na", "2e", 0, 0.5, 0.5], ["Sr", "1a", 0, 0, 0], ["Bi", "1c", 0.5, 0.5, 0], ["H", "1b", 0, 0, 0.5]], "relaxed_in": "r²SCAN+rVV10", "starting_structure": "a calculated one from the Alexandria database"}, "values": {"band_gap_eV": 0.7, "gap_type": "indirect", "valence_top_at": "Z", "conduction_bottom_at": "A", "least_direct_gap_eV": 1.76, "least_direct_gap_at": "Γ", "band_gap_with_spin_orbit_eV": 0.07, "least_direct_gap_with_spin_orbit_eV": 1.17}, "ground_state": {"method": "r²SCAN+rVV10", "program": "dft", "energy_above_hull_meV_per_atom": 24, "band_gap_eV": 0.53, "band_gap_with_spin_orbit_eV": 0.0, "magnetic_order": "none"}, "run_times": {"this_property": ["HSE06 single point, 2 runs (5 atoms): 5 s (32 k-points) and 6 s (128 k-points) on 16 vCPUs (Intel Xeon).", "HSE06+SOC single point, 2 runs (5 atoms): 24 s (32 k-points) and 91 s (128 k-points) on 16 vCPUs (Intel Xeon).", "Together these used 34 vCPU-minutes."]}}